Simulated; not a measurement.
{"formula": "La3Cu2Zn", "space_group": "P4/mmm", "property": "plasma frequency and Fermi velocity", "method": {"name": "r²SCAN", "program": "The DFT code and BoltzTraP2 26.3.1", "known_error": "In our tests on 28 metals, its plasma frequencies missed the measured ones by 13% in the median and were mostly too high, most of all in the magnets Fe and FeSn, at 1.7 and 2.6 times the measured."}, "notes": ["BoltzTraP2 interpolated the bands from 355 irreducible k-points. The sums over the Fermi surface are at 300 K, without spin–orbit coupling. The plasma frequency is Drude's, unscreened. All electrons are taken to have one mean free path λ, which isn't calculated. Correlations that make electrons heavier are left out."], "values": {"plasma_frequency_eV": 4.55, "rms_fermi_velocity_1e5_m_per_s": 4.8, "resistivity_times_mean_free_path_1e-16_ohm_m2": 13.0, "lowest_plasma_frequency_eV": 4.12, "highest_plasma_frequency_eV": 4.75, "resistivity_times_mean_free_path_along_best_axis_1e-16_ohm_m2": 12.0, "resistivity_times_mean_free_path_along_worst_axis_1e-16_ohm_m2": 15.9}, "structure": {"cell": {"a": 3.686, "c": 11.027}, "sites": [["La", "1a", 0, 0, 0], ["La", "2g", 0, 0, 0.3273], ["Cu", "2h", 0.5, 0.5, 0.1649], ["Zn", "1d", 0.5, 0.5, 0.5]], "relaxed_in": "r²SCAN", "starting_structure": "a calculated one from the Alexandria database"}, "ground_state": {"method": "r²SCAN", "program": "dft", "energy_above_hull_meV_per_atom": 39, "magnetic_order": "none"}, "notes_on_the_results": {"notes": ["The plasma frequency is 4.75 eV in the ab plane and 4.12 along c, with a root mean square of 4.55. On their own k-mesh, these sums have 0.86 states per eV and atom at the Fermi level.", "The resistivity times λ is 12.0 × 10⁻¹⁶ Ω m² in the ab plane and 15.9 along c, with a harmonic mean of 13.0."]}, "run_times": {"this_property": ["r²SCAN single point with band energies, 2 runs (6 atoms, 288 k-points): 15 s (bands at 60 k-points) and 20 s (bands at 140 k-points) on 4 vCPUs (AMD EPYC).", "r²SCAN single point with band energies, 3 runs (6 atoms, 288 k-points): from 8 s (bands at 355 k-points) to 11 s (bands at 320 k-points) on 16 vCPUs (AMD EPYC), summing to 30 s.", "BoltzTraP2, band interpolation and Boltzmann transport, 3 runs (6 atoms, 7 bands): from 5 s (355 irreducible k-points) to 7 s (60 irreducible k-points) on 4 vCPUs (AMD EPYC), summing to 18 s.", "Together these used 12 vCPU-minutes."]}}